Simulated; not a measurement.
{"formula": "BaHf(PO4)2", "space_group": "C2/m", "property": "point defect", "of": {"defect": "interstitial H"}, "method": {"name": "r²SCAN supercell at one k-point, searched from several starting structures in PBEsol, corrected for its size, and set against HSE06's band edges", "program": "VASP 6.6.1, with our DFT code for the band edges and the permittivity, and pydefect 0.10.1 for the correction", "known_error": "Hydrogen's levels were 0.07 eV from measured ones on average in eight semiconductors, though in wide gaps it came out deep where a shallow state is also seen; formation energies were 0.5 eV off for Schottky and Frenkel pairs, nearly all in halides, and a like calculation of neutral oxygen vacancies was 0.8 eV off."}, "notes": ["Charges from +1 to −3 were calculated, in a supercell of 48 atoms whose images lie 9.5 Å apart. There, at one mean-value k-point, away from Γ, VASP relaxed 17 defect structures with PBEsol, and then, with r²SCAN, the best at each charge that the defect held. A relaxation stops, often at its first step in the second functional, once it is predicted to gain under 4 meV more in the first or 8 meV in the second, and that gain is counted. One that runs out of steps may have up to 50 meV left. The size correction (after Kumagai and Oba) uses a static permittivity of 8.1 to 17.8 by axis.", "A charge more negative than −1 would be unusual for this defect, and isn't counted. Its last electrons may be trapped on the host's atoms beside it. Whether a charge more negative than −1 is stable isn't known, since that turns on an energy that this method can't give.", "Only its likeliest places were calculated, so a lower one may have been missed. Only the nearest neighbours are listed, so longer bonds may be left out. HSE06 often makes so wide a gap too narrow, by a few tenths of an eV or, in the widest, by over 2 eV, so levels may lie further from one edge or both than is given, and one just inside the true gap may be missed. The edges' error also passes into the formation energies of charged states, and of those with a shallow or localised carrier.", "The remaining notes are on the crystal's structure and ground state.", "The gap in r²SCAN is typically 20 to 30% too narrow, by our tests."], "caution": "Some of these results are doubtful; see the notes after them.", "structure": {"cell": {"a": 8.546, "b": 5.313, "c": 7.892, "beta": 93.46}, "sites": [["Ba", "2a", 0, 0, 0], ["Hf", "2c", 0, 0, 0.5], ["P", "4i", 0.3636, 0, 0.719], ["O", "4i", 0.2282, 0, 0.5828], ["O", "4i", 0.313, 0, 0.8991], ["O", "8j", 0.0349, 0.2637, 0.3111]], "relaxed_in": "r²SCAN", "starting_structure": "a calculated one from the Materials Project"}, "values": {"host_band_gap_eV": 6.82, "stable_charges": [1, -1], "further_charges_may_be_stable": true, "transition_levels": [{"charges": "+1/-1", "above_valence_band_eV": 4.45, "below_conduction_band_eV": 2.37}], "formation_energy_with_fermi_level_at_valence_band_top_eV": {"+1": -2.16, "0": 3.0, "-1": 6.74}, "formation_energy_with_fermi_level_in_mid_gap_eV": 1.25, "growth_for_these_energies": {"favours_the_defect": "most", "chemical_potentials_from_elements_at_0_K_eV": {"H": -0.71}, "in_equilibrium_with": ["H₂ gas at 1000 K and 1 bar"]}}, "ground_state": {"method": "r²SCAN", "program": "our DFT code", "energy_above_hull_meV_per_atom": 0, "magnetic_order": "none"}, "notes_on_the_results": {"notes": ["Aligned by the mean electrostatic potential, HSE06's valence-band top lies 0.81 eV below r²SCAN's, and its conduction-band bottom 0.43 eV above r²SCAN's, whose gap is 5.58 eV with the supercell's settings. These values leave out spin–orbit coupling, which narrows the ground state's gap by 0.02 eV. Unless it is said below, a deep level stays put while those edges move, so its depth changes by that edge's shift.", "The level (+1/−1) takes more than one electron at once (negative U), and there the charge 0 lies 0.71 eV higher.", "At a charge of +1, it has 2 O at 1.12 to 1.29 Å. At a charge of −1, it has 1 Hf at 1.90 Å. At a charge of −2, with one unpaired electron and 90% of the atoms' spin on one Hf, it has 1 Hf at 1.87 Å, and 2 O atoms have moved 0.8 to 1.1 Å away from it.", "The following capture's numbers are only for information, and aren't settled, since the energy of one of its two charges isn't. At a charge of −2 the defect can capture a hole from the valence-band top, which frees 6.56 eV. The atoms then move, by 5.3 amu^½ Å in mass-weighted distance, and give 1.16 eV to phonons, so the emission peaks at 5.40 eV. Of that relaxation, 0.20 eV is the correction for the cell's size, mostly for the ions' polarisation beyond it. The motion and its forces are only those within the cell. By the forces that set off that motion, the phonons' mean energy is 74 meV, and so the Huang–Rhys factor is 16. That makes the band 0.69 eV wide at half its height in the cold, and 0.73 eV at 300 K. The two states' parabolas cross 6.3 eV up, which is the classical barrier to capture without light. Any error in HSE06's gap passes into these energies.", "These numbers aren't settled, and are only for information. With the Fermi level at the valence-band top, the formation energy came out at 13.30 eV at a charge of −2 and 23.02 eV at −3. Counted from the valence-band top, the runs put the level (−1/−2) at 6.56 eV.", "H₂ is taken as no richer than at 1000 K and 1 bar, and all else is at 0 K. Steam and hydrogen's other gaseous compounds are counted only as solids at 0 K, so in a crystal that hydrogen reduces easily the true formation energy is higher. With the Fermi level less than 2.16 eV above the valence-band top, or less than 0.08 eV below the conduction-band bottom, its energy is below zero, so it would form until it had pushed the Fermi level back."]}, "run_times": {"this_property": ["Our DFT code, r²SCAN single point (12 atoms, 48 k-points): 9 s on 4 vCPUs (AMD EPYC).", "Our DFT code, HSE06 single point with band energies (12 atoms, 30 k-points, bands at 3 k-points): 56 s on 16 vCPUs (AMD EPYC).", "Our DFT code, r²SCAN single point with band energies (12 atoms, 108 k-points, bands at 4 k-points): 10 s on 4 vCPUs (AMD EPYC).", "Our DFT code, r²SCAN DFPT Γ-point phonons, permittivity and Born charges with their ground state (12 atoms, 48 k-points, further k-points of its own for the field's response): 26 s on 16 vCPUs (AMD EPYC).", "pydefect, finite-size charge corrections, 21 runs: 2 to 3 s each on 4 vCPUs (AMD EPYC), summing to 46 s.", "Its runs, timed or not, include those on the perfect crystal, and any on an element, but not those behind its hull of competing phases."]}}